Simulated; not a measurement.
{"formula": "CsNi(CN)2Cl", "space_group": "I4/mmm", "property": "effective masses", "method": {"name": "r²SCAN without spin–orbit coupling or phonons, as the bare bands' conductivity masses, averaged over each edge's carriers at 300 K", "program": "The DFT code and BoltzTraP2 26.3.1"}, "notes": ["A carrier's mass is the harmonic mean over directions.", "The distance to the next band is the least at one k-point, among the states within 0.1 eV of the edge.", "The masses are averaged over magnetic domains.", "The moments are held in their order, which a real crystal may have lost at 300 K. Another order, even of nearly the same energy, can halve or double a heavy mass.", "The remaining notes are on the crystal's structure and ground state.", "r²SCAN can choose the wrong magnetic order, or give one to a crystal that really has none."], "caution": "Some of these results are doubtful; see the notes after them.", "structure": {"cell": {"a": 7.095, "c": 11.077}, "sites": [["Cs", "4d", 0, 0.5, 0.25], ["Ni", "2a", 0, 0, 0], ["Ni", "2b", 0, 0, 0.5], ["C", "8h", 0.1825, 0.1825, 0], ["N", "8h", 0.2983, 0.2983, 0], ["Cl", "4e", 0, 0, 0.2771]], "relaxed_in": "r²SCAN", "starting_structure": "a calculated one from the Open Quantum Materials Database"}, "values": {"electron_mass_mₑ": 8.2, "electron_masses_by_direction_mₑ": {"in the ab plane": 28, "along c": 3.4}, "electron_density_of_states_mass_mₑ": 7.9, "effective_density_of_conduction_states_at_300_K_per_cm3": 5.6e+20, "distance_to_the_next_conduction_band_of_its_spin_eV": 0.37, "hole_mass_mₑ": 2.2, "hole_masses_by_direction_mₑ": {"in the ab plane": 12, "along c": 0.85}, "hole_density_of_states_mass_mₑ": 3.8, "effective_density_of_valence_states_at_300_K_per_cm3": 1.9e+20, "distance_to_the_next_valence_band_of_its_spin_eV": 0.16}, "ground_state": {"method": "r²SCAN", "program": "dft", "energy_above_hull_meV_per_atom": 149, "magnetic_order": "antiferromagnetic"}, "notes_on_the_results": {"notes": ["The gap of these bands, 2.13 eV, is well under HSE06's, 3.96, but HSE06 can overstate the gaps of such compounds, so either may be the nearer.", "The magnetic cell is twice as large as the crystal's primitive cell. That folds the bands, so the next band can be the same one, brought from another wavevector.", "The remaining notes are on the crystal's structure and ground state.", "Without a U, the gap in r²SCAN of a compound with moments on an open d shell can be several times too narrow."], "on_the_method": {"known_error": "We have no test on magnets or on bands as narrow as its electrons', whose masses depend strongly on the functional, and whose real carriers often hop as small polarons."}}, "run_times": {"this_property": ["r²SCAN single point with band energies, 6 runs (28 atoms, 64 k-points, spin-polarised): from 21 s (bands at 1 k-point) to 2.4 min (bands at 270 k-points) on 16 vCPUs (AMD EPYC), summing to 8.5 min.", "BoltzTraP2, band interpolation and Boltzmann transport (28 atoms, 8 bands, 512 irreducible k-points): 4 s on 4 vCPUs (AMD EPYC).", "Together these used 2.3 vCPU-hours."]}}